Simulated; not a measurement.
{"title": "The residual resistivity of Rh (fcc) with Cu on sites of Rh, 12.0 for each 100 of all its sites", "composition, at.%": {"Rh": 88.0, "Cu": 12.0}, "the perfect crystal": "Rh (fcc), Fm-3m (225)", "series": ["The residual resistivity of Rh (fcc) with Cu on sites of Rh", "The residual resistivity of Rh (fcc) with defects, about 12 for each 100 of all the crystal's sites", "The residual resistivity of metals with Cu on sites of the host, about 12 for each 100 of all the crystal's sites"], "method": "The Kubo–Greenwood formula, summed by our own script on the levels and velocities of plane-wave PAW DFT in VASP 6.6.1, in r²SCAN, PBEsol and LDA, all on structures that PBEsol relaxed at 400 eV on 2×2×2 k-points. Each method has one self-consistent run on each cell, on 8 other inequivalent k-points, at 400 eV, with a Gaussian smearing of 0.1 eV and the PBE PAW datasets Cu and Rh. The runs have no spin, and no moments were tried. A periodic cell conducts perfectly by itself, so each one's conductivity, as a mean over directions, was summed with an added scattering rate η of 0.1 to 0.5 eV (a Lorentzian's half width), and fitted to 1/(ρ + aη) + cη. The result is the cells' mean ρ, and the extrapolation is our own. The atoms are at rest, so it leaves out phonons, as well as grain boundaries, surfaces, spin–orbit coupling and localisation beyond the cell.", "structures found by": "Three supercells of different shapes each had 208 Rh sites. In each, 25 random Rh atoms were replaced by Cu. Each cell was shaken and relaxed on the learned potential PET-MAD, and PBEsol then relaxed its atoms and its cell. The disorder is frozen in, and wasn't annealed. We didn't calculate whether the crystal would hold so much, or would hold it in this form, so a real film may instead have other defects, clusters or a second phase.", "our tests": "We compared about 680 of our results with about 3 defects for each 100 sites, in PBEsol, with the dilute limit by another method and program, which they needn't match exactly. In hosts with ample carriers, about 530 defects with no spin gave a median of 0.99 times that limit, with four fifths between 0.78 and 1.22 times, and all between 0.3 and 2.5. Another 70 weak scatterers, whose limit is under 5 µΩ·cm, gave 0.8 to 2.3 times, and 34 that were run with spin 0.2 to 1.9. In semimetals and other hosts with few carriers, 46 gave 0.1 to 3.3 times. That leaves out the cases that we call unresolved and ten whose guests lay in another place, and no larger amount was compared. The functionals share these errors, so their spread is no bound on them.", "lab check": "This method narrowly passed its lab check on crystals. r²SCAN (or PBEsol, for three with moments) was off by a factor of 1.32 on average, where our limit for passing is 1.35, against the measured residual resistivities of 21 crystals with 2 to 26% of vacancies or solutes. It gave 0.6 to 1.3 times the measured value, but 3.5 times for one nitride whose perfect crystal is unstable. It put in the right order all ten pairs that differ only in amount, and whose measured values differ by over 20%. None had interstitials or exchanged atoms, and none was of NiAl, TiN, Ru, Mo, Rh or Ir.", "results": {"r²SCAN": {"the residual resistivity, in µΩ·cm": 28.1, "the same from each cell alone, µΩ·cm": [28.2, 26.1, 30.0], "the same from η of 0.2 to 0.6 eV, µΩ·cm": 28.4, "the same for the perfect crystal, which should give zero, µΩ·cm": 0.3, "states at the Fermi level, per eV and atom": 1.2, "the perfect crystal's states there": 1.1}, "PBEsol": {"the residual resistivity, in µΩ·cm": 27.7, "the same from each cell alone, µΩ·cm": [27.7, 26.3, 29.0], "the same from η of 0.2 to 0.6 eV, µΩ·cm": 27.9, "the same for the perfect crystal, which should give zero, µΩ·cm": 0.3, "states at the Fermi level, per eV and atom": 1.3, "the perfect crystal's states there": 1.2}, "LDA": {"the residual resistivity, in µΩ·cm": 27.7, "the same from each cell alone, µΩ·cm": [27.7, 26.3, 29.0], "the same from η of 0.2 to 0.6 eV, µΩ·cm": 27.9, "the same for the perfect crystal, which should give zero, µΩ·cm": 0.3, "states at the Fermi level, per eV and atom": 1.3, "the perfect crystal's states there": 1.2}}, "the methods' range, as % of their mean": 1, "the resistivity over the number of defects for each 100 of all the sites, µΩ·cm": {"r²SCAN": 2.3, "PBEsol": 2.3, "LDA": 2.3}, "each element's rough share of the states at the Fermi level within the atoms' spheres, in r²SCAN, %": {"Rh": 94, "Cu": 6}, "the relaxed cells, in PBEsol": {"density, g/cm³": 12.3, "the perfect crystal's density, g/cm³": 12.7, "swelling over the perfect crystal with as many sites, % by volume (unsure by 0.5 points or more)": -1.4, "the largest principal strain of any cell against the perfect crystal, at equal volumes, % (unsure by up to 2 points)": 0.1, "rms move of the atoms from their sites, Å": 0.02, "shortest and typical distance from an atom of the first element to the nearest of the second, Å": {"Cu–Cu": [2.57, 2.62], "Cu–Rh": [2.61, 2.64], "Rh–Rh": [2.6, 2.64]}}, "the first cell": {"vectors, Å": [[3.756, -9.397, 9.395], [3.753, -7.519, -11.275], [13.149, 5.642, 0.003]], "atoms, Å": [["Cu", 15.03, -13.13, -1.85], ["Cu", 18.77, -9.4, -1.87], ["Cu", 15.02, -11.31, -0.01], ["Cu", 7.49, -5.62, -9.39], ["Cu", 5.64, -9.39, -7.49], ["Cu", 11.26, -3.75, -7.54], ["Cu", 5.63, -11.25, -5.66], ["Cu", 15.03, -5.64, -1.88], ["Cu", 9.41, -13.17, 0.01], ["Cu", 5.63, -7.52, -5.63], ["Cu", 7.51, -9.4, -1.87], ["Cu", 13.15, -9.4, 3.77], ["Cu", 5.63, -5.64, -3.76], ["Cu", 9.37, -3.72, -1.86], ["Cu", 16.89, -3.76, 5.64], ["Cu", 5.63, -13.16, 3.75], ["Cu", 5.66, -3.76, -1.9], ["Cu", 7.52, -1.89, -1.85], ["Cu", 9.37, -0.04, -1.86], ["Cu", 3.76, -7.52, 0.0], ["Cu", 9.37, -1.88, -0.04], ["Cu", 9.4, -7.5, 5.63], ["Cu", 11.27, -5.63, 5.65], ["Cu", 13.13, -3.77, 5.63], ["Cu", 11.27, 3.76, 0.0], ["Rh", 16.91, -3.75, -9.39], ["Rh", 16.91, -5.64, -7.52], ["Rh", 16.92, -7.51, -5.62], ["Rh", 15.04, -11.28, -3.74], ["Rh", 16.92, -9.41, -3.76], ["Rh", 18.78, -7.52, -3.75], ["Rh", 16.91, -11.27, -1.87], ["Rh", 11.26, -5.63, -9.4], ["Rh", 13.17, -3.75, -9.41], ["Rh", 15.03, -1.87, -9.39], ["Rh", 9.38, -9.39, -7.51], ["Rh", 11.27, -7.5, -7.52], ["Rh", 13.14, -5.63, -7.52], ["Rh", 15.03, -3.75, -7.51], ["Rh", 9.38, -11.29, -5.63], ["Rh", 11.27, -9.4, -5.64], ["Rh", 13.15, -7.51, -5.63], ["Rh", 15.04, -5.64, -5.63], ["Rh", 16.9, -3.75, -5.64], ["Rh", 9.39, -13.16, -3.74], ["Rh", 11.28, -11.29, -3.75], ["Rh", 13.15, -9.4, -3.76], ["Rh", 15.03, -7.52, -3.76], ["Rh", 16.91, -5.63, -3.76], ["Rh", 9.39, -15.04, -1.88], ["Rh", 11.27, -13.17, -1.88], ["Rh", 13.15, -11.28, -1.88], ["Rh", 15.04, -9.39, -1.88], ["Rh", 16.91, -7.52, -1.88], ["Rh", 16.9, -9.4, 0.01], ["Rh", 18.78, -7.51, 0.0], ["Rh", 5.63, -7.51, -9.38], ["Rh", 9.37, -3.76, -9.39], ["Rh", 7.51, -7.5, -7.52], ["Rh", 9.39, -5.63, -7.51], ["Rh", 13.13, -1.89, -7.53], ["Rh", 15.02, -0.01, -7.51], ["Rh", 7.52, -9.41, -5.65], ["Rh", 9.37, -7.53, -5.62], ["Rh", 11.27, -5.64, -5.63], ["Rh", 13.14, -3.76, -5.64], ["Rh", 15.03, -1.87, -5.63], ["Rh", 7.5, -11.27, -3.76], ["Rh", 9.37, -9.4, -3.76], ["Rh", 11.27, -7.51, -3.76], ["Rh", 13.15, -5.63, -3.76], ["Rh", 15.03, -3.76, -3.76], ["Rh", 7.5, -13.17, -1.87], ["Rh", 9.38, -11.28, -1.87], ["Rh", 11.25, -9.4, -1.89], ["Rh", 13.15, -7.52, -1.88], ["Rh", 16.9, -3.75, -1.88], ["Rh", 7.53, -15.03, 0.0], ["Rh", 11.28, -11.28, 0.0], ["Rh", 13.14, -9.41, 0.0], ["Rh", 15.01, -7.53, 0.01], ["Rh", 16.89, -5.64, 0.0], ["Rh", 13.16, -11.27, 1.89], ["Rh", 15.02, -9.41, 1.88], ["Rh", 16.91, -7.52, 1.88], ["Rh", 3.76, -7.52, -7.52], ["Rh", 5.63, -5.65, -7.51], ["Rh", 7.52, -3.76, -7.5], ["Rh", 7.5, -5.64, -5.64], ["Rh", 9.39, -3.75, -5.63], ["Rh", 11.26, -1.87, -5.63], ["Rh", 13.14, 0.0, -5.63], ["Rh", 5.65, -9.4, -3.76], ["Rh", 7.49, -7.53, -3.76], ["Rh", 9.38, -5.63, -3.75], ["Rh", 11.24, -3.75, -3.76], ["Rh", 13.13, -1.87, -3.76], ["Rh", 15.04, 0.02, -3.77], ["Rh", 5.63, -11.28, -1.89], ["Rh", 9.38, -7.51, -1.88], ["Rh", 11.27, -5.64, -1.88], ["Rh", 13.14, -3.76, -1.88], ["Rh", 15.03, -1.86, -1.88], ["Rh", 7.51, -11.29, -0.01], ["Rh", 9.38, -9.41, 0.01], ["Rh", 11.27, -7.52, 0.0], ["Rh", 13.15, -5.64, 0.0], ["Rh", 15.03, -3.75, 0.0], ["Rh", 7.51, -13.16, 1.88], ["Rh", 9.39, -11.28, 1.88], ["Rh", 11.27, -9.4, 1.88], ["Rh", 13.14, -7.52, 1.9], ["Rh", 15.02, -5.64, 1.88], ["Rh", 16.9, -3.75, 1.88], ["Rh", 15.02, -7.51, 3.77], ["Rh", 16.9, -5.64, 3.77], ["Rh", 3.76, -5.63, -5.63], ["Rh", 5.64, -3.76, -5.63], ["Rh", 7.52, -1.86, -5.62], ["Rh", 3.76, -7.52, -3.77], ["Rh", 7.52, -3.76, -3.75], ["Rh", 9.37, -1.87, -3.75], ["Rh", 11.25, 0.01, -3.75], ["Rh", 13.16, 1.9, -3.76], ["Rh", 5.63, -7.52, -1.89], ["Rh", 7.51, -5.63, -1.89], ["Rh", 11.28, -1.88, -1.88], ["Rh", 13.13, 0.01, -1.88], ["Rh", 5.63, -9.4, 0.0], ["Rh", 7.51, -7.52, 0.0], ["Rh", 9.39, -5.63, 0.0], ["Rh", 11.27, -3.75, 0.0], ["Rh", 13.14, -1.88, 0.0], ["Rh", 15.02, 0.01, 0.0], ["Rh", 5.64, -11.28, 1.88], ["Rh", 7.52, -9.4, 1.88], ["Rh", 9.39, -7.52, 1.89], ["Rh", 11.26, -5.65, 1.88], ["Rh", 13.14, -3.76, 1.89], ["Rh", 15.03, -1.87, 1.88], ["Rh", 7.5, -11.29, 3.77], ["Rh", 9.39, -9.4, 3.77], ["Rh", 11.27, -7.54, 3.78], ["Rh", 13.14, -5.63, 3.76], ["Rh", 15.03, -3.76, 3.75], ["Rh", 13.12, -7.5, 5.66], ["Rh", 15.01, -5.64, 5.64], ["Rh", 3.76, -3.76, -3.75], ["Rh", 5.64, -1.89, -3.76], ["Rh", 7.52, 0.01, -3.73], ["Rh", 3.78, -5.65, -1.88], ["Rh", 11.26, 1.88, -1.88], ["Rh", 13.13, 3.77, -1.87], ["Rh", 5.64, -5.65, -0.02], ["Rh", 7.5, -3.76, 0.0], ["Rh", 11.25, 0.0, 0.0], ["Rh", 13.14, 1.88, 0.0], ["Rh", 5.63, -7.52, 1.88], ["Rh", 7.51, -5.64, 1.87], ["Rh", 9.39, -3.74, 1.87], ["Rh", 11.26, -1.88, 1.88], ["Rh", 13.15, 0.01, 1.87], ["Rh", 5.62, -9.41, 3.75], ["Rh", 7.5, -7.51, 3.76], ["Rh", 9.4, -5.64, 3.75], ["Rh", 11.27, -3.76, 3.76], ["Rh", 13.15, -1.88, 3.76], ["Rh", 15.03, 0.01, 3.75], ["Rh", 5.63, -11.28, 5.64], ["Rh", 7.5, -9.39, 5.64], ["Rh", 15.02, -1.87, 5.64], ["Rh", 11.27, -7.52, 7.52], ["Rh", 13.15, -5.63, 7.52], ["Rh", 15.01, -3.75, 7.53], ["Rh", 1.89, -3.77, -1.89], ["Rh", 3.77, -1.87, -1.87], ["Rh", 5.65, 0.0, -1.9], ["Rh", 3.76, -3.77, 0.0], ["Rh", 5.65, -1.87, 0.0], ["Rh", 7.51, 0.02, 0.0], ["Rh", 9.4, 1.88, -0.02], ["Rh", 3.76, -5.65, 1.87], ["Rh", 5.64, -3.75, 1.87], ["Rh", 7.52, -1.86, 1.86], ["Rh", 9.39, 0.01, 1.86], ["Rh", 11.27, 1.9, 1.87], ["Rh", 3.75, -7.51, 3.76], ["Rh", 5.64, -5.64, 3.76], ["Rh", 7.52, -3.77, 3.75], ["Rh", 9.4, -1.87, 3.76], ["Rh", 11.27, 0.01, 3.76], ["Rh", 5.63, -7.52, 5.64], ["Rh", 7.52, -5.64, 5.65], ["Rh", 9.4, -3.76, 5.64], ["Rh", 11.29, -1.88, 5.64], ["Rh", 5.62, -9.4, 7.51], ["Rh", 7.53, -7.53, 7.51], ["Rh", 9.41, -5.65, 7.53], ["Rh", 1.88, -1.88, 0.0], ["Rh", 3.77, 0.01, 0.0], ["Rh", 5.64, 1.9, 0.02], ["Rh", 1.88, -3.75, 1.88], ["Rh", 3.75, -1.87, 1.88], ["Rh", 5.62, 0.01, 1.88], ["Rh", 3.76, -3.76, 3.75], ["Rh", 3.75, -5.64, 5.64], ["Rh", 3.75, -7.54, 7.52], ["Rh", 16.89, -3.75, 9.39]]}, "run_times": ["relaxations with the learned potential PET-MAD, and not DFT, 4 runs (208 atoms): 20 to 39 s each on 4 vCPUs (AMD EPYC, Intel Xeon).", "PBEsol relaxation, in VASP, 4 runs (208 atoms): 1,520 to 4,568 s each on 32 vCPUs (AMD EPYC, Intel Xeon).", "r²SCAN single point with optical matrix elements, in VASP, 6 runs (208 atoms): 2,583 to 11,635 s each on 32 vCPUs (AMD EPYC, Intel Xeon).", "PBEsol single point with optical matrix elements, in VASP, 6 runs (208 atoms): 1,540 to 8,979 s each on 32 vCPUs (AMD EPYC, Intel Xeon).", "LDA single point with optical matrix elements, in VASP, 6 runs (208 atoms): 1,987 to 9,325 s each on 32 vCPUs (AMD EPYC, Intel Xeon)."]}